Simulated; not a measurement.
{"formula": "Ag3PuF8", "space_group": "C2/m", "property": "Bader charges", "method": {"name": "r²SCAN+U (U = 1 eV on Pu), with Bader's analysis of the density", "program": "our DFT code", "known_error": "In our tests on over 100 crystals, our DFT code's and VASP's mean charges of an element differed by 0.01 e in the median, and by about 0.3 e at most, in perchlorates, where our DFT code's match a calculation with all the electrons."}, "notes": ["Sites are numbered by element in the order of the structure's list, and are given only where an element's atoms differ by 0.05 e or more.", "A Bader charge is not an oxidation state: in a salt it's usually smaller, and in an alloy it also counts how the atoms share the space.", "Our own script averages the atoms' charges, and gives any maximum of the density on a bond between two like atoms of a non-metal or metalloid to those atoms.", "Electrons between the atoms, as in an electride, count as an atom's unless the density has a maximum there.", "The values leave out spin–orbit coupling.", "The remaining notes are on the crystal's structure and ground state.", "An order of f orbitals can distort a crystal far more here than it really does.", "r²SCAN+U can choose the wrong magnetic order, or give one to a crystal that really has none."], "caution": "The crystal's structure or ground state is in some doubt; see the notes after the results.", "values": {"mean_charges_e": {"Ag": 1.01, "Pu": 2.78, "F": -0.72}, "charges_of_unlike_sites_e": {"Ag1": 1.14, "Ag2": 0.94}, "mean_basin_volumes_Å3": {"Ag": 17.3, "Pu": 15.3, "F": 13.1}}, "structure": {"cell": {"a": 7.835, "b": 7.807, "c": 6.734, "beta": 123.16}, "sites": [["Ag", "2a", 0, 0, 0], ["Ag", "4h", 0, 0.2434, 0.5], ["Pu", "2b", 0, 0.5, 0], ["F", "4i", 0.1342, 0, 0.7874], ["F", "4i", 0.3967, 0, 0.2482], ["F", "8j", 0.125, 0.2658, 0.2281]], "relaxed_in": "r²SCAN+U (U = 1 eV on Pu)", "starting_structure": "a guess, made by putting other elements into another crystal's structure, and relaxing or resizing it with learned potentials"}, "ground_state": {"method": "r²SCAN+U", "program": "our DFT code", "energy_above_hull_meV_per_atom": 20, "magnetic_order": "ferrimagnetic"}, "notes_on_the_results": {"notes": ["The remaining notes are on the crystal's structure and ground state.", "The crystal's relaxation began in space group I4/mmm with 12 atoms in the primitive cell, and didn't keep that symmetry.", "The ground state's moments on plutonium are the spins alone, without the orbital moments that spin–orbit coupling brings. The real moments on plutonium, and their order, may be quite different, or they may vanish.", "The ground state's Fermi level lies about 0.2 eV below a gap of about 1.3 eV, with 1 hole between them for every 12 atoms.", "The crystal comes out as a metal with its U, which suits insulators: a U favours moments, and an order of charges or orbitals that would open a gap can be missed."]}, "run_times": {"this_property": ["Our DFT code, r²SCAN+U single point with Bader charges (12 atoms, 600 k-points, spin-polarised): 1.9 min on 16 vCPUs (Intel Xeon)."]}}